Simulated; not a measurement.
{"formula": "Ni2VSn", "space_group": "Fm-3m", "property": "a calculation that gave no result", "of": "relaxed structure and ground state", "method": {"name": "r²SCAN", "program": "ABINIT 10.8.3", "in_general": "The crystal is relaxed with density functional theory in ABINIT, a plane-wave PAW code, using r²SCAN, a meta-GGA functional, with spin. DFT starts from a learned potential's guess (PET-MAD or PET-OMat) where that lies near the starting structure, and from the starting structure too where the guess goes far. A few collinear magnetic orders are tried wherever a moment survives, and the relaxation keeps the starting symmetry unless such an order lowers it. All this is at 0 K, for perfectly ordered crystals, without zero-point energy, spin–orbit coupling, a Hubbard U or long-range dispersion forces. ABINIT's PAW files are the JTH set, which was made with PBE."}, "notes": ["Its times may leave out other runs that it had begun."], "structure": {"relaxed_in": null, "starting_structure": "a measured one from the Crystallography Open Database", "before_relaxation": {"space_group": "Fm-3m", "cell": {"a": 6.035}, "sites": [["Ni", "8c", 0.25, 0.25, 0.25], ["V", "4a", 0, 0, 0], ["Sn", "4b", 0.5, 0.5, 0.5]]}}, "notes_on_the_results": {"notes": ["The electrons did not reach self-consistency."]}, "run_times": {"this_calculation": ["ABINIT, r²SCAN single point (4 atoms, 5×5×5 k-mesh, spin-polarised, light settings): 98 s on 16 vCPUs (AMD EPYC).", "The learned potential PET-OMat, finite-difference Hessian to precondition DFT's relaxation (4 atoms): 9 s on 4 vCPUs (AMD EPYC).", "ABINIT, r²SCAN relaxation, with its SCF unconverged, 2 runs (4 atoms, 7×7×7 k-mesh, spin-polarised): 26 to 27 min each on 16 vCPUs (AMD EPYC).", "ABINIT, check of an input that wasn't run, unfinished: 2 s on 16 vCPUs (AMD EPYC).", "Together these used 15 vCPU-hours."]}}